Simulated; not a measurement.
{"formula": "Cs2Pd3S4", "space_group": "Fmmm", "property": "band gap", "method": {"name": "HSE06, without phonons or spin–orbit coupling, but for the values that name the coupling", "program": "dft", "known_error": "In our tests on nine compounds of Pd, Pt or Ir without moments, none an oxide, fluoride or chloride, HSE06 missed the measured gap by 0.3 eV on average, either way."}, "notes": ["HSE06's band edges were sought on its k-mesh, at points where the ground state's bands lie at or near their edges, and where its own levels pointed to a narrower gap. So a place that symmetry doesn't fix is usually taken from those bands, and is only rough.", "Coordinates of k are in the reciprocal axes of the conventional cell."], "structure": {"cell": {"a": 6.281, "b": 10.658, "c": 13.931}, "sites": [["Cs", "8i", 0, 0, 0.3388], ["Pd", "4a", 0, 0, 0], ["Pd", "8e", 0.25, 0.25, 0], ["S", "16m", 0, 0.1681, 0.1096]], "relaxed_in": "r²SCAN+rVV10", "starting_structure": "a measured one from the Crystallography Open Database"}, "values": {"band_gap_eV": 2.35, "gap_type": "indirect", "valence_top_at": "zone-boundary point k = (0, 1, 1)", "conduction_bottom_at": "near k = (0.39, 0.02, 1)", "least_direct_gap_eV": 2.49, "least_direct_gap_at": "near k = (0, 0.71, 1)", "band_gap_with_spin_orbit_eV": 2.34}, "ground_state": {"method": "r²SCAN+rVV10", "program": "dft", "energy_above_hull_meV_per_atom": 0, "band_gap_eV": 1.49, "magnetic_order": "none"}, "notes_on_the_results": {"notes": ["The gap with spin–orbit coupling is HSE06's, less the 0.01 eV that the coupling takes from the gap in r²SCAN on this structure.", "The remaining notes are on the crystal's structure and ground state.", "The crystal's relaxation began in space group C2/m with 9 atoms in the primitive cell, and ended within 0.03 Å of the higher symmetry of space group Fmmm."]}, "run_times": {"this_property": ["HSE06 single point with band energies (9 atoms, 63 k-points, bands at 9 k-points): 34 s on 16 vCPUs (AMD EPYC).", "r²SCAN single point, 2 runs (9 atoms): 5 s (45 k-points) and 17 s (180 k-points) on 4 vCPUs (AMD EPYC).", "r²SCAN single point with band energies (9 atoms, 45 k-points, bands at 112 k-points): 8 s on 16 vCPUs (AMD EPYC).", "r²SCAN single point with band energies, 2 runs (9 atoms, 45 k-points): 10 s (bands at 17 k-points) and 13 s (bands at 56 k-points) on 4 vCPUs (AMD EPYC).", "r²SCAN+SOC single point with band energies (9 atoms, 45 k-points, with a search for the band edges over many further k-points): 14 s on 16 vCPUs (AMD EPYC).", "Together these used 18 vCPU-minutes.", "Of these, the runs added for a study of the band edges with spin–orbit coupling (methods run: r²SCAN, r²SCAN+SOC) used 8.9 vCPU-minutes.", "A calculation may also rest on runs that weren't added for it."]}}